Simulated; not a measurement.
{"formula": "CsRb2MnO4", "space_group": "I-42m", "property": "effective masses", "method": {"name": "r²SCAN+U without spin–orbit coupling or phonons, as the bare bands' conductivity masses, averaged over each edge's carriers at 300 K", "program": "The DFT code and BoltzTraP2 26.3.1"}, "notes": ["A carrier's mass is the harmonic mean over directions.", "The distance to the next band is the least at one k-point, among the states within 0.1 eV of the edge.", "The masses are averaged over magnetic domains.", "The moments are held in their order, which a real crystal may have lost at 300 K. Another order, even of nearly the same energy, can halve or double a heavy mass.", "These masses can depend strongly on the U, and with the same U two codes differed by a quarter in one of our tests. Real carriers in such a crystal may hop as small polarons, which are left out.", "The remaining notes are on the crystal's structure and ground state.", "In our tests on oxides, the gap in r²SCAN with a U missed measured ones by 0.5 eV on average, and was about as often too wide as too narrow.", "r²SCAN+U can choose the wrong magnetic order, or give one to a crystal that really has none."], "caution": "Some of these results are doubtful; see the notes after them.", "structure": {"cell": {"a": 6.716, "c": 7.634}, "sites": [["Cs", "2a", 0, 0, 0], ["Rb", "4d", 0, 0.5, 0.25], ["Mn", "2b", 0, 0, 0.5], ["O", "8i", 0.1474, 0.1474, 0.3738]], "relaxed_in": "r²SCAN+U (U = 1.7 eV on Mn)", "starting_structure": "a calculated one, made by putting other elements into a structure from the Materials Project or the Crystallography Open Database and relaxing it with the learned potential PET-OMat"}, "values": {"electron_mass_mₑ": 14, "electron_masses_by_direction_mₑ": {"in the ab plane": 13, "along c": 16}, "electron_density_of_states_mass_mₑ": 9.5, "effective_density_of_conduction_states_at_300_K_per_cm3": 7.4e+20, "distance_to_the_next_conduction_band_of_its_spin_eV": 0.0, "hole_mass_mₑ": 14, "hole_masses_by_direction_mₑ": {"in the ab plane": 29, "along c": 6.6}, "hole_density_of_states_mass_mₑ": 16, "effective_density_of_valence_states_at_300_K_per_cm3": 1.6e+21, "distance_to_the_next_valence_band_of_its_spin_eV": 0.0}, "ground_state": {"method": "r²SCAN+U", "program": "dft", "energy_above_hull_meV_per_atom": 52, "magnetic_order": "antiferromagnetic", "kind_of_order_is_decided_in_this_method": false}, "notes_on_the_results": {"notes": ["HSE06 puts a band edge in another valley, so the masses may differ from these.", "The magnetic cell is twice as large as the crystal's primitive cell. That folds the bands, so the next band can be the same one, brought from another wavevector.", "The remaining notes are on the crystal's structure and ground state.", "The magnetic order is undecided, since the lowest states are too close to rank with confidence.", "The gap depends on the order: in r²SCAN+U and on the same k-points, another state, with a net moment of 2.0 μB per formula unit, has a gap that is 0.13 eV narrower."], "on_the_method": {"known_error": "We have no test on magnets or on bands as narrow as its electrons' and holes', whose masses depend strongly on the functional and the U, and whose real carriers often hop as small polarons."}}, "run_times": {"this_property": ["r²SCAN+U single point with band energies, 5 runs (16 atoms, 108 k-points, spin-polarised): from 31 s (bands at 32 k-points) to 1.7 min (bands at 320 k-points) on 16 vCPUs, summing to 4.8 min.", "BoltzTraP2, band interpolation and Boltzmann transport (16 atoms, 10 bands, 297 irreducible k-points): 4 s on 4 vCPUs (Intel Xeon).", "Together these used 76 vCPU-minutes."]}}